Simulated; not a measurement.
{"formula": "Tl5PS4Br2", "space_group": "Amm2", "property": "spin–orbit splittings at the band edges", "method": {"name": "r²SCAN with spin–orbit coupling", "program": "dft", "known_error": "In our tests on 11 semiconductors with no atom heavier than tellurium, r²SCAN's split-off energies were typically 5% under the measured ones (in Carrier and Wei, arXiv:cond-mat/0403409), while its gaps are usually too narrow, and its spin splittings have had only one test against measurement (Sakano et al., arXiv:1205.3005)."}, "notes": ["The bands, and so the gap, were made self-consistent with spin–orbit coupling, with no atom moved.", "Coordinates of k are in the reciprocal axes of the conventional cell.", "The remaining notes are on the crystal's structure and ground state.", "Without spin–orbit coupling, the gap in r²SCAN+rVV10 of a halide of Tl or Pb is typically about 10% too narrow.", "With spin–orbit coupling a gap in r²SCAN+rVV10 is usually too narrow, so it needn't be nearer the real one than the gap without."], "caution": "The crystal's structure or ground state is in some doubt; see the notes after the results.", "values": {"r²SCAN_gap_without_the_coupling_eV": 1.61, "r²SCAN_gap_with_the_coupling_eV": 1.48, "valence_top_at": "zone-boundary point k = (0, 1, 0)", "conduction_bottom_at": "near k = (0.5, 0.98, 0)", "valence_spin_splitting_meV": 0, "valence_spin_splitting_coefficient_α_eV_Å": "under 0.05", "conduction_spin_splitting_meV": 5, "conduction_spin_splitting_coefficient_α_eV_Å": 0.18}, "structure": {"cell": {"a": 9.427, "b": 9.593, "c": 7.972}, "sites": [["Tl", "2a", 0, 0, 0], ["Tl", "8f", 0.268, 0.1849, 0.4226], ["P", "2b", 0.5, 0, -0.015], ["S", "4c", 0.3206, 0, 0.8393], ["S", "4e", 0.5, 0.1762, 0.1321], ["Br", "4d", 0, 0.2048, 0.6895]], "relaxed_in": "r²SCAN+rVV10", "starting_structure": "a calculated one from the Alexandria database"}, "ground_state": {"method": "r²SCAN+rVV10", "program": "dft", "energy_above_hull_meV_per_atom": 50, "magnetic_order": "none"}, "notes_on_the_results": {"notes": ["Without the coupling, neither edge is a threefold level that lies clear of the other bands, so no split-off energy is given.", "Spins at the valence edge: the band's two branches lie within 1 meV of each other. Near the zone-boundary point k = (0, 1, 0) they have no splitting that is linear in k, or one with a coefficient under 0.05 eV Å. The fit gives about 0.014, which is too small to be resolved here.", "Spins at the conduction edge: the band's two branches lie 4.9 meV apart. The edge lies 0.014 Å⁻¹ from the zone-boundary point k = (0.5, 1, 0), where time reversal makes them meet, and under 1 meV lower than the band there. Near that point they part by 2αk, with a linear coefficient α of 0.18 eV Å along [0 1 0], 0.09 along [1 0 0], and next to nothing at right angles to both. The spins circle round the point at right angles to k, in Rashba's pattern. Their component along any one axis makes up at most 81% of their squared length, with each direction of k weighted by its splitting squared. Rashba's pattern makes up 89% of the spins' squared length, with the same weights.", "The remaining notes are on the crystal's structure and ground state.", "The crystal's relaxation moved far from the starting structure."]}, "run_times": {"this_property": ["r²SCAN single point, 2 runs (12 atoms): 9 s (32 k-points) and 19 s (108 k-points) on 4 vCPUs (Intel Xeon).", "r²SCAN single point with band energies (12 atoms, 32 k-points, bands at 55 k-points): 19 s on 16 vCPUs (Intel Xeon).", "r²SCAN single point with band energies (12 atoms, 32 k-points, bands at 25 k-points): 21 s on 4 vCPUs (Intel Xeon).", "r²SCAN+SOC single point with band energies (12 atoms, 32 k-points, with a search for the band edges over many further k-points): 57 s on 16 vCPUs (Intel Xeon).", "Together these used 24 vCPU-minutes."]}}